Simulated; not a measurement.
{"formula": "Cs2ZnSn3Se8", "space_group": "P2_12_12_1", "property": "relaxed structure and ground state", "method": {"name": "revPBE", "program": "dft", "in_general": "The crystal is relaxed with density functional theory in a plane-wave PAW code, using revPBE, a GGA functional, with spin. DFT starts from a learned potential's guess (PET-MAD or PET-OMat) where that lies near the starting structure, and from the starting structure too where the guess goes far. A few collinear magnetic orders are tried wherever a moment survives, and the relaxation keeps the starting symmetry unless such an order lowers it. All this is at 0 K, for perfectly ordered crystals, without zero-point energy, spin–orbit coupling, a Hubbard U or long-range dispersion forces."}, "structure": {"cell": {"a": 8.073, "b": 14.984, "c": 19.299}, "sites": [["Cs", "4a", 0.1819, 0.2142, 0.173], ["Cs", "4a", 0.2765, 0.1386, 0.5595], ["Zn", "4a", 0.0078, 1.0137, 0.3485], ["Sn", "4a", 0.0059, 0.4758, 0.641], ["Sn", "4a", 0.2121, 0.4501, 0.9836], ["Sn", "4a", 0.2556, 0.4675, 0.3147], ["Se", "4a", 0.0089, 0.0776, 0.9701], ["Se", "4a", -0.0007, 0.0938, 0.7583], ["Se", "4a", 0.0283, 0.9335, 0.2326], ["Se", "4a", 0.0229, 0.8972, 0.4417], ["Se", "4a", 0.2337, 0.6193, 0.1474], ["Se", "4a", 0.2031, 0.3711, 0.8623], ["Se", "4a", 0.2056, 0.6133, 0.9348], ["Se", "4a", 0.2481, 0.1222, 0.3585]], "relaxed_in": "revPBE", "starting_structure": "a measured one from the Crystallography Open Database", "before_relaxation": {"space_group": "P2_12_12_1", "cell": {"a": 7.815, "b": 12.653, "c": 18.375}, "sites": [["Cs", "4a", 0.2308, 0.1818, 0.1561], ["Cs", "4a", 0.2489, 0.1285, 0.5534], ["Zn", "4a", 0.015, 0.9987, 0.3469], ["Sn", "4a", 0.0018, 0.4866, 0.6508], ["Sn", "4a", 0.2285, 0.4298, 0.9851], ["Sn", "4a", 0.2385, 0.4483, 0.3186], ["Se", "4a", 0.0099, 0.1189, 0.9552], ["Se", "4a", 0.0125, 0.1146, 0.7405], ["Se", "4a", 0.0327, 0.8893, 0.2356], ["Se", "4a", 0.0377, 0.8777, 0.4527], ["Se", "4a", 0.2321, 0.62, 0.1561], ["Se", "4a", 0.2399, 0.357, 0.8555], ["Se", "4a", 0.2422, 0.6245, 0.9492], ["Se", "4a", 0.2482, 0.1313, 0.3517]]}}, "values": {"volume_Å3_per_atom": 41.69, "density_g_per_cm3": 3.75, "formation_energy_eV_per_atom": -0.68, "band_gap_eV": 1.47, "least_direct_gap_eV": 1.47, "magnetic_order": "none"}, "measured": ["The calculation began from the structure of COD 4001812 (Morris et al., Chemistry of Materials, 2013, doi:10.1021/cm401817r)."], "notes_on_the_results": {"notes": ["Relaxed Cs₂ZnSn₃Se₈: space group P2_12_12_1, 56 atoms in the primitive cell, 41.69 Å³ per atom, 3.75 g/cm³", "Neighbours: Cs1 has 8 Se at 3.87 to 4.63 Å [2 more Se at 4.93 to 5.03 Å]. Cs2 has 8 Se at 3.85 to 4.49 Å [1 more Se at 4.74 Å]. Zn has 4 Se (2 at 2.51 and 2 at 2.54 Å) [ZnSe₄ tetrahedron, angles 101 to 117°]. Sn1, Sn2 and Sn3 have 4 Se at 2.51 to 2.63 Å [SnSe₄ tetrahedron, angles 96 to 119°]. Se1 has 2 Sn at 2.59 and 2.63 Å (98° apart) and 2 Cs at 4.06 and 4.63 Å. Se2 and Se6 have 2 Sn at 2.59 to 2.63 Å (84 to 99° apart) and 2 Cs at 4.07 to 4.49 Å. Se3 has 1 Sn at 2.52 Å, 1 Zn at 2.54 Å (Sn–Se–Zn 99°) and 3 Cs (1 at 3.85, 1 at 4.12 and 1 at 4.53 Å). Se4 and Se5 have 1 Zn at 2.51 Å, 1 Sn at 2.51 to 2.54 Å (Zn–Se–Sn 99 to 107°) and 1 Cs at 3.89 to 4.01 Å. Se7 has 2 Sn at 2.62 and 2.63 Å (83° apart) and 3 Cs (1 at 3.91, 1 at 4.20 and 1 at 4.43 Å). Se8 has 1 Zn at 2.54 Å, 1 Sn at 2.55 Å (Zn–Se–Sn 105°) and 2 Cs at 3.87 and 3.89 Å. The shortest Sn–Sn distance is 3.50 Å and Zn–Sn 3.82 Å.", "DFT ends in this structure both from the starting structure and from a learned potential's guess.", "Formation energy: −0.680 eV per atom, from bcc Cs (space group Im-3m), hcp Zn (space group P6_3/mmc), grey Sn (space group Fd-3m) and trigonal Se (space group P3_121).", "Magnetism: no moments survive from a start with parallel spins.", "Band gap (revPBE): 1.47 eV, direct, at Γ. The valence bands are as high at the zone-boundary point k = (0, 0.5, 0.5), to within 0.01 eV. Here k is in the reciprocal axes of the conventional cell."]}, "run_times": {"this_calculation": ["The learned potential PET-MAD, first guess at the structure, which DFT may not use (56 atoms): 26 s on 4 vCPUs (AMD EPYC).", "revPBE single point, 2 runs (56 atoms, 6 k-points, spin-polarised): 39 to 40 s each on 16 vCPUs (AMD EPYC).", "revPBE relaxation, 5 runs (56 atoms): from 23 s (4 k-points, 2 steps) to 2.2 min (6 k-points, 11 steps) on 16 vCPUs, summing to 6.4 min.", "revPBE single point with band energies, 2 runs (56 atoms, 4 k-points): 2.2 min (bands at 33 k-points) and 5.4 min (bands at 69 k-points) on 16 vCPUs.", "Together these used 4.1 vCPU-hours."]}}